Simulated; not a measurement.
{"film": "amorphous In–Ga oxide (In:Ga = 1:2)", "defect": "an oxygen vacancy", "method": "Plane-wave PAW DFT in VASP 6.6.1, with the potentials In_d, Ga_d_GW, Zn, O and H, at 450 eV, in a periodic amorphous cell of about 72 metal atoms, made self-consistent at the one k-point (¼, ¼, ¼). Each run begins with a rough one in PBEsol, which in a charged cell gives a BRMIX warning, as it starts from neutral atoms. Every run is a single point at a structure that r²SCAN relaxed in our DFT code, in a cell that a learned potential had quenched. A defect's structure is a minimum from a search about one site. It needn't be the lowest there, nor its charge the stable one. The cell has one defect for about 100 O, and a uniform background cancels any charge. Its O are matched to the perfect film's by the least movement, which also names any vacant site, and a distance from the defect is from the nearest of that site and its H. r²SCAN and LAK are meta-GGAs, and HSE06 is a screened hybrid. A shift is a core electron's binding energy, as XPS sees it, less its element's mean in the perfect cell. An initial-state shift has no hole, and is that of the depth of r²SCAN's 1s level, for the metals too. A shift with the hole comes from the cost in total energy of taking an electron from one atom's O 1s, In 3d, Ga 2p or Zn 2p shell and out of the cell, while the valence electrons relax, without spin, and the atoms and the other core electrons are held. That cost less the 1s level's depth is set against its mean over eight O, or two atoms of that metal, drawn at random from the perfect cell, and the difference is added to the initial-state shift. A defect's cell is aligned with the perfect one on the levels of the half of the atoms that lie furthest from the defect. The atoms described are any hydroxyl's O, the nearest metal to any H on metal and, where electrons are trapped, the nearby metal or pair of metals whose spheres gain most s electrons in r²SCAN. Beside an H, those must also match the metals that hold the electrons in our DFT code. If that leaves no O or no metal, the most changed one is added, which is that within 4 Å whose 1s level the defect moves most, up or down. In, Ga and Zn count as bonded to O within 2.65, 2.35 and 2.5 Å, and to H within 2.45, 2.2 and 2.25, and H to O within 1.3.", "film's_making": "The film is modelled by 8 cubic, periodic and stoichiometric cells of 180 atoms, with no surface and no hydrogen of their own. A learned potential cooled each from a melt, at 10 K/ps from 1,900 to 700 K, at no pressure. r²SCAN relaxed the cells to zero pressure, though a cube keeps a shear stress of about 1 GPa, and aged them: it put a vacancy (neutral, and +2) or a proton at each O, or a hydride beside each metal atom, relaxed, undid that and relaxed again, and kept any form that was over 0.04 eV lower with no O–O or metal–metal bond. A wider search can still find lower ones. A sputtered or ALD film isn't made so, and its structure may differ.", "known_errors": "An initial-state shift can have the wrong sign beside a defect: in our first 450 or so defects, r²SCAN's hole added 0.4 to 1.0 eV at a hydroxyl, and took 0.3 to 1.0 eV from a metal with trapped electrons, 0.2 ± 0.1 from a hydride's metal and 0.1 ± 0.2 from an O beside a vacancy. Beside a charged defect that was alone, with no free carriers, the shifts would be roughly 0.2 eV higher for each positive charge and lower for each negative one, which can be 100% of them, and that isn't added. The few drawn atoms leave the zero of the shifts with a hole unsure by about 0.04 eV, or 8% of a shift of 0.5 eV. In five defects' cells, a cutoff of 600 eV or four k-points moved r²SCAN's shifts by at most 0.01 eV, or 2% of their mean size. Between gases, such shifts were within about 5% of those of PySCF with all electrons, though each metal had only two or three gases. No larger cell was tried, and no second code has repeated a film.", "lab_check": "Against hydroxyls' measured O 1s shifts in eight crystalline hydroxides and oxyhydroxides, r²SCAN's were 14% (0.16 eV) off on average, mostly too small, which passes our bar of 25%. LAK's and HSE06's were 12% off. In amorphous InGaZnO₄, ZnGa₂O₄ and ZnAl₂O₄, seven separations of O 1s from a metal's line, less the same in that metal's own oxide, were 92% (0.23 eV) off in r²SCAN, which misses that bar, though the sources themselves scatter by 0.1 to 0.3 eV. The shifts of metal–metal bonds in GaSe and InSe had the right sign and were 33% too small, but are too few for a test. No shift at a vacancy or a hydride was checked.", "series": "XPS shifts: oxygen vacancies in amorphous In–Ga oxide (In:Ga = 1:2)", "cell": {"name": "cell 6, site 169", "atoms_with_no_defect": "In24 Ga48 O108", "side_Å": 13.07, "film's_density_g/cm³": 5.82}, "charge": "+2", "metals_about_the_vacant_site_in_the_perfect_film": "Ga3", "atoms_within_4_Å_of_the_defect_or_described_below,_by_their_numbers_in_this_cell,_xyz_in_Å": "the vacant site: 0.00 0.00 0.00; O 131: 0.98 -1.02 1.11; Ga 70: 1.76 -0.27 -0.40; Ga 37: -0.18 -0.05 2.10; O 115: -0.59 2.40 -0.38; O 157: 1.52 0.80 -1.95; O 145: 1.06 -1.99 -1.37; O 152: 2.13 1.51 0.45; O 83: -1.87 0.52 1.82; Ga 53: 0.04 1.90 -2.06; O 159: -1.50 -2.37 0.50; O 101: -1.42 -1.39 -2.37; In 0: 0.48 -3.06 0.46; O 112: 0.94 1.13 3.04; Ga 29: 0.95 3.33 0.22; Ga 67: -2.33 -2.32 -1.14; O 128: -1.06 1.20 -3.29; O 142: 3.50 -0.87 -0.67; O 132: -0.66 -1.13 3.56; Ga 40: 0.22 -2.22 -3.09; Ga 35: 2.42 1.97 2.26; Ga 58: -3.41 1.44 1.44", "about_this_form": ["A wider search in r²SCAN has since found a lower form at this site and charge."], "atoms": [{"line": "O 1s of atom 157", "is": "the most changed O within 4 Å", "neighbours_(and_how_many_O_each_metal_has)": "Ga at 1.85 Å (4 O), Ga at 1.90 Å (5 O), In at 2.11 Å (5 O)", "from_the_defect_Å": 2.6, "in_the_perfect_film": "Ga at 1.90 Å (4 O), Ga at 2.02 Å (6 O), In at 2.08 Å (5 O), In at 2.49 Å (6 O)", "moved_from_there_Å": 0.15, "initial-state_shift_in_r²SCAN_eV": 0.33, "of_which_the_change_from_the_perfect_film_eV": 0.54, "shift_with_the_hole_eV": {"r²SCAN": 0.26, "LAK": 0.26, "HSE06": 0.27}}, {"line": "Ga 2p of atom 53", "is": "the most changed metal within 4 Å", "neighbours": "O at 1.79, 1.85, 1.86 and 1.99 Å; nearest metal Ga at 2.84 Å", "from_the_defect_Å": 2.8, "in_the_perfect_film": "O at 1.79, 1.84, 1.87 and 1.90 Å; nearest metal Ga at 2.76 Å", "moved_from_there_Å": 1.02, "initial-state_shift_in_r²SCAN_eV": 0.06, "of_which_the_change_from_the_perfect_film_eV": 0.34, "shift_with_the_hole_eV": {"r²SCAN": 0.01, "LAK": 0.0, "HSE06": 0.02}}], "other_atoms_within_4_Å": {"columns": "the atom (and its neighbours), its distance from the defect in Å, its initial-state shift in r²SCAN, and the change in that from the perfect film, in eV", "rows": ["O 131 (InGa2, was InGa3) 1.79 0.30 0.13", "Ga 70 (5 O, was 6 O) 1.83 0.06 0.32", "Ga 37 (4 O, was 5 O) 2.11 0.00 0.14", "O 115 (InGa2) 2.50 0.18 0.16", "O 145 (In2Ga2) 2.64 -0.08 0.21", "O 152 (InGa3, was InGa2) 2.65 0.11 0.33", "O 83 (InGa2) 2.66 -0.43 0.43", "O 159 (InGa2) 2.85 0.39 -0.10", "O 101 (InGa2) 3.10 -0.38 -0.16", "In 0 (5 O) 3.13 0.30 0.06", "O 112 (Ga3) 3.38 0.48 0.26", "Ga 29 (5 O, was 4 O) 3.47 -0.01 0.06", "Ga 67 (4 O) 3.48 -0.01 -0.17", "O 128 (InGa2) 3.66 -0.75 -0.14", "O 142 (InGa2) 3.67 -0.16 0.04", "O 132 (In2Ga) 3.79 -0.12 0.02", "Ga 40 (5 O) 3.81 -0.25 -0.03", "Ga 35 (4 O) 3.85 0.12 0.18", "Ga 58 (5 O) 3.97 0.12 0.28"]}, "initial-state_shifts_in_r²SCAN_of_the_cell's_107_O": {"mean_change_from_the_perfect_film_of_the_12_within_4_Å_eV": 0.14, "greatest_eV": {"here": 0.89, "at_the_same_sites_in_the_perfect_film": 0.96}, "number_over_+0.8_eV": {"here": 1, "at_the_same_sites_in_the_perfect_film": 2}}, "rough_addition_to_the_shifts_beside_the_defect_if_it_were_alone,_with_no_background_or_free_carriers,_as_a_point_charge_in_the_film's_calculated_static_permittivity_eV": 0.4, "mean_seconds_for_one_hole_on_16_vCPUs,_with_the_last_two_starting_from_r²SCAN's_orbitals": {"the start in PBEsol": 290, "r²SCAN": 446, "LAK": 608, "HSE06": 3318}, "run_times": ["r²SCAN ground state, with core levels and field gradients, in VASP, 2 runs (179 to 180 atoms): 742 to 927 s each on 16 vCPUs (AMD EPYC, Intel Xeon).", "single points with a core hole in r²SCAN, then LAK, then HSE06, in VASP, 2 runs (179 atoms): 4,225 to 5,102 s each on 16 vCPUs (AMD EPYC).", "LAK ground state, with core levels and field gradients, in VASP (179 atoms): 808 s on 16 vCPUs (AMD EPYC).", "HSE06 ground state, with core levels and field gradients, in VASP (179 atoms): 3,714 s on 16 vCPUs (AMD EPYC)."]}